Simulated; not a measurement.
{"formula": "Ca3RhAl3Si2", "space_group": "P-62m", "property": "plasma frequency and Fermi velocity", "method": {"name": "r²SCAN", "program": "The DFT code and BoltzTraP2 26.3.1", "known_error": "In our tests on 28 metals, its plasma frequencies missed the measured ones by 13% in the median and were mostly too high, most of all in the magnets Fe and FeSn, at 1.7 and 2.6 times the measured."}, "notes": ["BoltzTraP2 interpolated the bands from 112 irreducible k-points. The sums over the Fermi surface are at 300 K, without spin–orbit coupling. The plasma frequency is Drude's, unscreened. All electrons are taken to have one mean free path λ, which isn't calculated. Correlations that make electrons heavier are left out."], "values": {"plasma_frequency_eV": 3.68, "rms_fermi_velocity_1e5_m_per_s": 3.72, "resistivity_times_mean_free_path_1e-16_ohm_m2": 16.7, "lowest_plasma_frequency_eV": 2.82, "highest_plasma_frequency_eV": 4.04, "resistivity_times_mean_free_path_along_best_axis_1e-16_ohm_m2": 14.8, "resistivity_times_mean_free_path_along_worst_axis_1e-16_ohm_m2": 22.5}, "structure": {"cell": {"a": 6.858, "c": 4.383}, "sites": [["Ca", "3f", 0.4208, 0, 0], ["Rh", "1a", 0, 0, 0], ["Al", "3g", 0.7678, 0, 0.5], ["Si", "2d", "1/3", "2/3", 0.5]], "relaxed_in": "r²SCAN", "starting_structure": "a calculated one from the Alexandria database"}, "ground_state": {"method": "r²SCAN", "program": "dft", "energy_above_hull_meV_per_atom": 91, "magnetic_order": "none"}, "notes_on_the_results": {"notes": ["The plasma frequency is 4.04 eV in the ab plane and 2.82 along c, with a root mean square of 3.68. On their own k-mesh, these sums have 0.74 states per eV and atom at the Fermi level.", "The resistivity times λ is 14.8 × 10⁻¹⁶ Ω m² in the ab plane and 22.5 along c, with a harmonic mean of 16.7."]}, "run_times": {"this_property": ["r²SCAN single point with band energies, 2 runs (9 atoms, 324 k-points): 26 s (bands at 48 k-points) and 28 s (bands at 112 k-points) on 4 vCPUs (Intel Xeon).", "r²SCAN single point with band energies (9 atoms, 324 k-points, bands at 320 k-points): 10 s on 16 vCPUs (AMD EPYC).", "BoltzTraP2, band interpolation and Boltzmann transport, 2 runs (9 atoms, 3 bands): 5 s (48 irreducible k-points) and 5 s (112 irreducible k-points) on 4 vCPUs (AMD EPYC).", "Together these used 6.9 vCPU-minutes."]}}